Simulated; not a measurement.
{"formula": "TiNi15Ge4", "space_group": "P4/mmm", "property": "electric field gradients and quadrupole couplings", "method": {"name": "r²SCAN", "program": "our DFT code", "known_error": "In our tests on 74 crystals, 83 quadrupole couplings of various elements lay typically 10% from the measured ones, and within 25% four times in five, though small ones can be far off."}, "notes": ["The gradients are for atoms at rest. Vzz is the tensor's principal value of largest size. A coupling is the size of eQVzz/h, for the isotope's tabulated quadrupole moment Q (Stone, IAEA, INDC(NDS)-0833, 2021). A site's number counts its element's sites in the structure's order."], "caution": "Some of these results are doubtful; see the notes after them.", "values": {"sites": {"Ti": {"Vzz_1e21_V_per_m2": 1.05, "asymmetry": 0.0, "Vzz_axis": "along c", "isotope": "49Ti", "quadrupole_coupling_size_MHz": 6.29, "highest_NQR_line_MHz": 1.35}, "Ni1": {"Vzz_1e21_V_per_m2": -4.1, "asymmetry": 0.0, "isotope": "61Ni", "quadrupole_coupling_size_MHz": 16.1, "highest_NQR_line_MHz": 8.03}, "Ni2": {"Vzz_1e21_V_per_m2": -5.02, "asymmetry": 0.02, "isotope": "61Ni", "quadrupole_coupling_size_MHz": 19.7, "highest_NQR_line_MHz": 9.83}, "Ni3": {"Vzz_1e21_V_per_m2": -4.86, "asymmetry": 0.0, "isotope": "61Ni", "quadrupole_coupling_size_MHz": 19.0, "highest_NQR_line_MHz": 9.52}, "Ni4": {"Vzz_1e21_V_per_m2": -5.07, "asymmetry": 0.0, "isotope": "61Ni", "quadrupole_coupling_size_MHz": 19.9, "highest_NQR_line_MHz": 9.94}, "Ni5": {"Vzz_1e21_V_per_m2": -4.27, "asymmetry": 0.16, "isotope": "61Ni", "quadrupole_coupling_size_MHz": 16.7, "highest_NQR_line_MHz": 8.39}, "Ni6": {"Vzz_1e21_V_per_m2": -5.14, "asymmetry": 0.01, "isotope": "61Ni", "quadrupole_coupling_size_MHz": 20.1, "highest_NQR_line_MHz": 10.1}, "Ge1": {"Vzz_1e21_V_per_m2": 0.34, "asymmetry": 0.0, "isotope": "73Ge", "quadrupole_coupling_size_MHz": 1.61, "highest_NQR_line_MHz": 0.268}, "Ge2": {"Vzz_1e21_V_per_m2": 0.06, "asymmetry": 0.0, "isotope": "73Ge", "quadrupole_coupling_size_MHz": 0.281, "highest_NQR_line_MHz": 0.047}}}, "structure": {"cell": {"a": 3.544, "c": 17.666}, "sites": [["Ti", "1a", 0, 0, 0], ["Ni", "1c", 0.5, 0.5, 0], ["Ni", "2e", 0, 0.5, 0.5], ["Ni", "2h", 0.5, 0.5, 0.2014], ["Ni", "2h", 0.5, 0.5, 0.4002], ["Ni", "4i", 0, 0.5, 0.1013], ["Ni", "4i", 0, 0.5, 0.3005], ["Ge", "2g", 0, 0, 0.201], ["Ge", "2g", 0, 0, 0.4004]], "relaxed_in": "r²SCAN", "starting_structure": "a calculated one from the Alexandria database"}, "ground_state": {"method": "r²SCAN", "program": "our DFT code", "energy_above_hull_meV_per_atom": 1, "magnetic_order": "none"}, "notes_on_the_results": {"notes": ["The gradient at Ni1, Ni2, Ni3, Ni4, Ni5 and Ni6 is less sure than the known error says. In our repeats of gradients over 0.3 × 10²¹ V/m² that passed our other checks, our DFT code's and VASP's sizes differed by over a quarter at 17 of 48 sites of Ni and 12 of 44 of Ir, against 4% of all others.", "At Ni1, Ni2, Ni3, Ni4, Ni5, Ni6, Ge1 and Ge2, a coarser mesh of k-points may change the gradient by up to a quarter, or by 0.04 × 10²¹ V/m² where it is small."]}, "run_times": {"this_property": ["Our DFT code, r²SCAN single point with electric field gradients, 2 runs (20 atoms): 42 s (900 k-points) and 43 s (392 k-points) on 16 vCPUs (Intel Xeon)."]}}